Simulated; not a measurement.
{"formula": "SrCa2Ir", "space_group": "Pnma", "property": "orbital make-up of the electronic states", "method": {"name": "r²SCAN, with Löwdin's projections of the states", "program": "our DFT code", "known_error": "In our tests on 61 crystals, our DFT code and VASP agreed within 0.05 eV on a centre and 1 point on a share nine times in ten, but another choice of orbitals often changes a share by 10 to 60% of itself, and typically moves a centre by 0.1 eV, or by 0.3 for an early metal's d and 0.7 for a metal's p."}, "notes": ["Our DFT code projects the states on free atoms' orbitals, made orthogonal by Löwdin's method, and our own script averages over energy, so counts and shares are approximate.", "A shell's centre is the mean energy of the middle 80% of its filled states, over all its element's atoms, and its marks are the means around their 10% and 90% points. Its count includes its share of the bonds, so a formally empty shell has one too.", "Energies are from the Fermi level, and states are counted down to −12 eV. A shell may have gaps between its marks, so its centre is a mean and needn't be a level. Weight in a distant band can pull a mark far out, and the centre too.", "Densities of states are of both spins, and are converged to about 5%, except beside narrow peaks and in dips. Those at the Fermi level are averaged over about 0.1 eV, so beside a steep edge they take in its tail.", "The rest of the states lies in shells that aren't named, such as most elements' outer s, or in no orbital, as between the atoms. Most metals' empty p shells aren't projected on, so their neighbours' counts and shares take in part of that weight.", "The empty d shells of Sr and Ca are projected on for the shares, and not for the counts.", "The d shells of Sr and Ca are wide enough to take in part of the neighbours' states, so their weight at the Fermi level can be too high.", "These states are calculated without spin–orbit coupling, which would split Ir 5d."], "values": {"filled_shells": {"Ir 5d": {"electrons_per_atom": 8.9, "centre_eV": -1.86, "lower_mark_eV": -2.2, "upper_mark_eV": -1.4}}, "states_at_the_fermi_level_per_eV_per_atom": 0.55, "mean_states_per_eV_per_atom_in_ranges_from_the_fermi_level": {"−1.5 to 0 eV": 0.47, "−0.3 to 0 eV": 0.35, "0 to 0.3 eV": 0.66, "0 to 1.5 eV": 0.86}, "shares_at_the_fermi_level_percent": {"Ca 3d": 31, "Sr 4d": 26, "Ir 5d": 13, "the rest": 30}, "states_at_the_fermi_level_per_eV_per_atom_of_its_element": {"Sr 4d": 0.57, "Ca 3d": 0.34, "Ir 5d": 0.29}}, "structure": {"cell": {"a": 8.053, "b": 9.397, "c": 6.425}, "sites": [["Sr", "4c", 0.0376, 0.25, 0.1197], ["Ca", "8d", 0.164, 0.0665, 0.6474], ["Ir", "4c", 0.3776, 0.25, 0.9285]], "relaxed_in": "r²SCAN", "starting_structure": "a calculated one from the Alexandria database"}, "ground_state": {"method": "r²SCAN", "program": "our DFT code", "energy_above_hull_meV_per_atom": 35, "magnetic_order": "none"}, "notes_on_the_results": {"notes": ["Within 1.5 eV of the Fermi level the density of states, per eV and atom and averaged over about 0.1 eV, is highest (1.14) at +1.20 eV. Within 1.5 eV of the Fermi level it is lowest (0.32) at −0.20 eV.", "The remaining notes are on the crystal's structure and ground state.", "Another structure of this formula, one from Alexandria in space group Cmcm, lies 8 meV per atom below the crystal."]}, "run_times": {"this_property": ["Our DFT code, r²SCAN single point with density of states, 2 runs (16 atoms, 120 k-points, 560-point k-mesh for the density of states): 42 to 63 s each on 16 vCPUs.", "Of these, the runs added for the analysis of the shells (methods run: r²SCAN) used 11 vCPU-minutes.", "Of these, the runs added for the analysis of the Fermi level (methods run: r²SCAN) used 17 vCPU-minutes.", "A calculation may also rest on runs that weren't added for it."]}}